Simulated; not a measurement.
{"formula": "B4C", "space_group": "R-3m", "property": "point defect", "of": {"defect": "B vacancy", "site": ["B", "18h", 0.166, 0.834, 0.1404]}, "method": {"name": "r²SCAN supercell at one k-point, searched from several starting structures in PBEsol, corrected for its size, and set against HSE06's band edges", "program": "VASP 6.6.1, with our DFT code for the band edges and the permittivity, and pydefect 0.10.1 for the correction", "known_error": "This sort of defect wasn't checked systematically, but donors' levels deeper than 0.1 eV were 0.4 eV from measured ones on average, and anion vacancies' 0.6 eV; formation energies were 0.5 eV off for Schottky and Frenkel pairs, nearly all in halides, and a like calculation of neutral oxygen vacancies was 0.8 eV off."}, "notes": ["The remaining notes are on the crystal's structure and ground state.", "A real form can lie above another if it is made at high pressure or temperature. DFT can also misrank two forms, as r²SCAN puts rutile above anatase, and hcp Co above bcc.", "The gap in r²SCAN is typically 20 to 30% too narrow, by our tests."], "caution": "Some of these results are doubtful; see the notes after them.", "values": {"host_band_gap_eV": 2.53, "stable_charges": [1, 0, -1], "transition_levels": [{"charges": "+1/0", "above_valence_band_eV": 0.71, "below_conduction_band_eV": 1.82}, {"charges": "0/-1", "above_valence_band_eV": 1.47, "below_conduction_band_eV": 1.06}], "formation_energy_with_fermi_level_at_valence_band_top_eV": {"+2": 4.22, "+1": 3.69, "0": 4.41, "-1": 5.88, "-2": 8.56}, "formation_energy_with_fermi_level_in_mid_gap_eV": 4.41, "growth_for_these_energies": {"favours_the_defect": "most", "chemical_potentials_from_elements_at_0_K_eV": {"B": -0.11}, "in_equilibrium_with": ["the phases into which the crystal would decompose, in its place", "elemental C", "solid B₁₃C₂ from the Materials Project"]}, "unpaired_electrons": {"+1": 0, "0": 1, "-1": 0}, "capture_of_a_carrier": {"charge_before": -1, "captures": "hole", "zero_phonon_line_eV": 1.47, "relaxation_energy_eV": 0.24, "mean_phonon_energy_meV": 86, "huang_rhys_factor": 2.7, "classical_barrier_to_nonradiative_capture_eV": 1.61, "emission_peak_if_radiative_eV": 1.23, "emission_width_at_300_K_eV": 0.35}}, "structure": {"cell": {"a": 5.632, "c": 12.076}, "sites": [["B", "18h", 0.1079, 0.8921, 0.3861], ["B", "18h", 0.166, 0.834, 0.1404], ["C", "3a", 0, 0, 0], ["C", "6c", 0, 0, 0.1098]], "relaxed_in": "r²SCAN", "starting_structure": "a calculated one from the Alexandria database"}, "ground_state": {"method": "r²SCAN", "program": "our DFT code", "energy_above_hull_meV_per_atom": 78, "magnetic_order": "none"}, "notes_on_the_results": {"notes": ["Charges from +3 to −3 were calculated, in a supercell of 120 atoms whose images lie 10.3 Å apart. There, at one mean-value k-point, away from Γ, VASP relaxed 16 defect structures with PBEsol, and then, with r²SCAN, the best at each charge that the defect held. A relaxation stops, often at its first step in the second functional, once it is predicted to gain under 4 meV more in the first or 8 meV in the second, and that gain is counted. One that runs out of steps may have up to 50 meV left. The size correction (after Kumagai and Oba) uses a static permittivity of 7.9 to 10.4 by axis. Of two sites it is on the one that is lowest at a charge of +1, by 0.37 eV in PBEsol. Its other charges were started only there, and on another site its levels may differ.", "Aligned by the mean electrostatic potential, HSE06's valence-band top lies 0.54 eV below r²SCAN's, and its conduction-band bottom 0.18 eV above r²SCAN's, whose gap is 1.80 eV with the supercell's settings. Unless it is said below, a deep level stays put while those edges move, so its depth changes by that edge's shift.", "At a charge of +1, its nearest C (at first 1.66 Å away) moves about 0.2 Å outwards, and its 5 nearest B (at first 1.75 to 1.79 Å away) move about 0.05 Å outwards. At a charge of 0, with one unpaired electron and 54% of the atoms' spin on three B, its nearest C (at first 1.66 Å away) moves about 0.25 Å outwards, and its 5 nearest B (at first 1.75 to 1.79 Å away) move about 0.05 Å outwards. At a charge of −1, its nearest C (at first 1.66 Å away) moves about 0.25 Å outwards, and its 5 nearest B (at first 1.75 to 1.79 Å away) move by up to 0.1 Å outwards and 0.1 Å inwards.", "These energies put the crystal 36 meV per atom above its competing phases of other formulas, so it is taken as level with them, which narrows the chemical potentials' range or fixes them.", "At a charge of −1 the defect can capture a hole from the valence-band top, which frees 1.47 eV. The atoms then move, by 0.7 amu^½ Å in mass-weighted distance, and give 0.24 eV to phonons, so the emission peaks at 1.23 eV. Of that relaxation, 0.02 eV is the correction for the cell's size, mostly for the ions' polarisation beyond it. The motion and its forces are only those within the cell. By the forces that set off that motion, the phonons' mean energy is 86 meV, and so the Huang–Rhys factor is 2.7. That makes the band 0.34 eV wide at half its height in the cold, and 0.35 eV at 300 K. The two states' parabolas cross 1.6 eV up, which is the classical barrier to capture without light. Any error in HSE06's gap passes into these energies. Stiff modes rule the phonons' mean energy, so the Huang–Rhys factor is a lower bound. In our tests in GaN, this method's emission peaks were 0.15 to 0.9 eV too low.", "With the Fermi level at the valence-band top, the formation energy is 12.12 eV at a charge of −3. By these runs that charge is never stable, and in a larger cell the defect may not keep it.", "At a charge of +2, where it isn't stable, the last carriers may be the band's own, which only so small a cell holds near the defect. HSE06 often makes so wide a gap too narrow, by a few tenths of an eV or, in the widest, by over 2 eV, so levels may lie further from one edge or both than is given, and one just inside the true gap may be missed. The edges' error also passes into the formation energies of charged states, and of those with a shallow or localised carrier.", "The remaining notes are on the crystal's structure and ground state.", "The crystal lies 78 meV per atom above another structure of this formula, one from the Materials Project in space group Cm."]}, "run_times": {"this_property": ["Our DFT code, r²SCAN single point (15 atoms, 80 k-points): 3 s on 4 vCPUs (AMD EPYC).", "Our DFT code, HSE06 single point with band energies (15 atoms, 80 k-points, bands at 5 k-points): 31 s on 16 vCPUs (AMD EPYC).", "Our DFT code, r²SCAN single point with band energies (15 atoms, 175 k-points, bands at 4 k-points): 7 s on 4 vCPUs (AMD EPYC).", "Our DFT code, r²SCAN DFPT Γ-point phonons, permittivity and Born charges with their ground state (15 atoms, 175 k-points, further k-points of its own for the field's response): 18 s on 16 vCPUs (AMD EPYC).", "pydefect, finite-size charge corrections, 20 runs: 2 to 3 s each on 4 vCPUs (Intel Xeon), summing to 41 s.", "Its runs, timed or not, include those on the perfect crystal, and any on an element, but not those behind its hull of competing phases."]}}